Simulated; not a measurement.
{"formula": "Cu4W3MoO16", "space_group": "P1", "property": "electric field gradients and quadrupole couplings", "method": {"name": "r²SCAN+U (U = 3 eV on Cu, 3 eV on W and 2.7 eV on Mo)", "program": "dft", "known_error": "In our tests on 74 crystals, none a known magnet or with a U, 83 quadrupole couplings lay typically 10% from the measured ones, but small ones can be far off, and in four salts with nearly degenerate d orbitals Fe's Mössbauer splittings were mostly 1.6 to 3 times too large."}, "notes": ["The gradients are for atoms at rest. Vzz is the tensor's principal value of largest size. A coupling is the size of eQVzz/h, for the isotope's tabulated quadrupole moment Q (Stone, IAEA, INDC(NDS)-0833, 2021). A site's number counts its element's sites in the structure's order.", "Spin–orbit coupling is left out, which can move the gradients at and beside W. In our tests it moved some heavy elements' by next to nothing, and Bi's in Bi₂Se₃ by over half.", "We haven't compared a gradient at W1, W2 and W3 with measurement, so the known error doesn't cover it.", "The gradients are those of the magnetic state, whose order, uneven filling of the orbitals or slight distortion can give a site a gradient or an asymmetry that the structure's symmetry forbids. Where it makes a site's atoms differ, the largest is given. An NQR line leaves out the hyperfine field of that order, which would split it.", "The remaining notes are on the crystal's structure and ground state.", "In our tests on ten oxides and oxychlorides of divalent Cu, the gap in r²SCAN with a U missed measured ones by 0.4 eV on average, and was from 1.0 too narrow to 0.4 too wide.", "r²SCAN+U can choose the wrong magnetic order, or give one to a crystal that really has none."], "caution": "Some of these results are doubtful; see the notes after them.", "structure": {"cell": {"a": 4.876, "b": 7.016, "c": 8.02, "alpha": 102.4, "beta": 92.92, "gamma": 90.35}, "sites": [["Cu", "1a", 0, 0, 0], ["Cu", "1a", 0.0037, 0.4989, 0.4954], ["Cu", "1a", 0.4937, 0.8363, 0.1496], ["Cu", "1a", 0.4946, 0.3366, 0.6469], ["W", "1a", -0.0072, 0.9928, 0.4766], ["W", "1a", 0.5022, 0.8428, 0.6721], ["W", "1a", 0.5031, 0.3438, 0.1739], ["Mo", "1a", -0.0077, 0.4932, 0.974], ["O", "1a", 0.1507, 0.2402, 0.5163], ["O", "1a", 0.1489, 0.7392, 0.0175], ["O", "1a", 0.1947, 0.9812, 0.7275], ["O", "1a", 0.196, 0.4803, 0.2302], ["O", "1a", 0.2949, 0.3549, 0.9222], ["O", "1a", 0.3008, 0.8546, 0.422], ["O", "1a", 0.344, 0.0952, 0.132], ["O", "1a", 0.3439, 0.5952, 0.6324], ["O", "1a", 0.6755, 0.3658, 0.3776], ["O", "1a", 0.6738, 0.5835, 0.1211], ["O", "1a", 0.6752, 0.8669, 0.8754], ["O", "1a", 0.6771, 0.085, 0.6215], ["O", "1a", 0.8164, 0.251, 0.0278], ["O", "1a", 0.8181, 0.751, 0.5276], ["O", "1a", 0.8177, 0.4689, 0.7739], ["O", "1a", 0.8203, 0.9678, 0.2732]], "relaxed_in": "r²SCAN+U (U = 3 eV on Cu, 3 eV on W and 2.7 eV on Mo)", "starting_structure": "a calculated one from the Materials Project"}, "values": {"sites": {"Cu1": {"Vzz_1e21_V_per_m2": -18.8, "asymmetry": 0.11, "Vzz_axis": "at 89° to its shortest bond (to O)", "isotope": "63Cu", "quadrupole_coupling_size_MHz": 99.9, "highest_NQR_line_MHz": 50.1}, "Cu2": {"Vzz_1e21_V_per_m2": -19.1, "asymmetry": 0.14, "Vzz_axis": "at 88° to its shortest bond (to O)", "isotope": "63Cu", "quadrupole_coupling_size_MHz": 102, "highest_NQR_line_MHz": 51.1}, "Cu3": {"Vzz_1e21_V_per_m2": -18.8, "asymmetry": 0.05, "Vzz_axis": "at 89° to its shortest bond (to O)", "isotope": "63Cu", "quadrupole_coupling_size_MHz": 99.9, "highest_NQR_line_MHz": 50.0}, "Cu4": {"Vzz_1e21_V_per_m2": -18.5, "asymmetry": 0.05, "Vzz_axis": "at 90° to its shortest bond (to O)", "isotope": "63Cu", "quadrupole_coupling_size_MHz": 98.3, "highest_NQR_line_MHz": 49.1}, "W1": {"Vzz_1e21_V_per_m2": 21.7, "asymmetry": 0.29}, "W2": {"Vzz_1e21_V_per_m2": 21.3, "asymmetry": 0.37}, "W3": {"Vzz_1e21_V_per_m2": 24.5, "asymmetry": 0.46}, "Mo": {"Vzz_1e21_V_per_m2": 9.94, "asymmetry": 0.33, "isotope": "95Mo", "quadrupole_coupling_size_MHz": 5.29, "highest_NQR_line_MHz": 1.55}, "O1": {"Vzz_1e21_V_per_m2": -4.62, "asymmetry": 0.27, "isotope": "17O", "quadrupole_coupling_size_MHz": 2.86, "highest_NQR_line_MHz": 0.845}, "O2": {"Vzz_1e21_V_per_m2": -4.44, "asymmetry": 0.45, "isotope": "17O", "quadrupole_coupling_size_MHz": 2.75, "highest_NQR_line_MHz": 0.796}, "O3": {"Vzz_1e21_V_per_m2": -2.46, "asymmetry": 0.56, "isotope": "17O", "quadrupole_coupling_size_MHz": 1.52, "highest_NQR_line_MHz": 0.433}, "O4": {"Vzz_1e21_V_per_m2": -2.47, "asymmetry": 0.84, "isotope": "17O", "quadrupole_coupling_size_MHz": 1.53, "highest_NQR_line_MHz": 0.415}, "O5": {"Vzz_1e21_V_per_m2": 2.63, "asymmetry": 0.86, "isotope": "17O", "quadrupole_coupling_size_MHz": 1.63, "highest_NQR_line_MHz": 0.44}, "O6": {"Vzz_1e21_V_per_m2": -2.46, "asymmetry": 0.55, "isotope": "17O", "quadrupole_coupling_size_MHz": 1.53, "highest_NQR_line_MHz": 0.434}, "O7": {"Vzz_1e21_V_per_m2": -4.95, "asymmetry": 0.27, "isotope": "17O", "quadrupole_coupling_size_MHz": 3.06, "highest_NQR_line_MHz": 0.906}, "O8": {"Vzz_1e21_V_per_m2": -4.63, "asymmetry": 0.26, "isotope": "17O", "quadrupole_coupling_size_MHz": 2.87, "highest_NQR_line_MHz": 0.848}, "O9": {"Vzz_1e21_V_per_m2": 3.46, "asymmetry": 0.78, "isotope": "17O", "quadrupole_coupling_size_MHz": 2.14, "highest_NQR_line_MHz": 0.587}, "O10": {"Vzz_1e21_V_per_m2": -6.23, "asymmetry": 0.54, "isotope": "17O", "quadrupole_coupling_size_MHz": 3.86, "highest_NQR_line_MHz": 1.1}, "O11": {"Vzz_1e21_V_per_m2": 3.14, "asymmetry": 0.73, "isotope": "17O", "quadrupole_coupling_size_MHz": 1.94, "highest_NQR_line_MHz": 0.537}, "O12": {"Vzz_1e21_V_per_m2": -6.38, "asymmetry": 0.51, "isotope": "17O", "quadrupole_coupling_size_MHz": 3.95, "highest_NQR_line_MHz": 1.13}, "O13": {"Vzz_1e21_V_per_m2": -6.23, "asymmetry": 0.53, "isotope": "17O", "quadrupole_coupling_size_MHz": 3.85, "highest_NQR_line_MHz": 1.1}, "O14": {"Vzz_1e21_V_per_m2": -6.31, "asymmetry": 0.5, "isotope": "17O", "quadrupole_coupling_size_MHz": 3.91, "highest_NQR_line_MHz": 1.12}, "O15": {"Vzz_1e21_V_per_m2": -2.79, "asymmetry": 0.97, "isotope": "17O", "quadrupole_coupling_size_MHz": 1.72, "highest_NQR_line_MHz": 0.459}, "O16": {"Vzz_1e21_V_per_m2": 3.13, "asymmetry": 0.73, "isotope": "17O", "quadrupole_coupling_size_MHz": 1.94, "highest_NQR_line_MHz": 0.536}}}, "ground_state": {"method": "r²SCAN+U", "program": "dft", "energy_above_hull_meV_per_atom": 0, "magnetic_order": "antiferromagnetic"}, "notes_on_the_results": {"notes": ["By Löwdin's projections, Cu1's d orbitals hold 9.22 electrons, and dxy + dx²−y² − (dxz + dyz)/2 − dz² is −0.69, with z along the axis of Vzz; Cu2's d orbitals hold 9.22 electrons, and dxy + dx²−y² − (dxz + dyz)/2 − dz² is −0.69, with z along the axis of Vzz; Cu3's d orbitals hold 9.22 electrons, and dxy + dx²−y² − (dxz + dyz)/2 − dz² is −0.69, with z along the axis of Vzz. These counts move charge from anions to cations, so they compare only between sites with like neighbours, and to about 0.03 electron. A positive imbalance makes Vzz more positive, but uneven p orbitals, which aren't counted, often outweigh it.", "Where the asymmetry is near 1, Vzz's sign and axis say little.", "The remaining notes are on the crystal's structure and ground state.", "The electrons with a U may settle in several states, and this is the lowest that a search found in this cell."]}, "run_times": {"this_property": ["r²SCAN+U single point with electric field gradients (48 atoms, 80 k-points, spin-polarised): 3.6 min on 16 vCPUs (AMD EPYC).", "r²SCAN+U single point (48 atoms, 80 k-points, spin-polarised): 4.0 min on 16 vCPUs (AMD EPYC).", "Together these used 2.0 vCPU-hours."]}}